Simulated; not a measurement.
{"formula": "Cs(NH3)NH2", "space_group": "Pnma", "property": "point defect", "of": {"defect": "Ba on Cs's site"}, "method": {"name": "HSE06 supercell at one k-point, with the atoms held where r²SCAN left them after a search in PBEsol, and corrected for its size", "program": "VASP 6.6.1, with our DFT code for the band gap and the permittivities, and pydefect 0.10.1 for the correction"}, "notes": ["Charges from +1 to −1 were calculated, in a supercell of 128 atoms whose images lie 12.2 Å apart. There, at one mean-value k-point, away from Γ, VASP relaxed ten defect structures with PBEsol, and then, with r²SCAN, the best at each charge that the defect held. A relaxation stops, often at its first step in the second functional, once it is predicted to gain under 4 meV more in the first or 8 meV in the second, and that gain is counted. One that runs out of steps may have up to 50 meV left. The size correction (after Kumagai and Oba) uses a static permittivity of 5.5 to 9.7 by axis.", "Only the nearest neighbours are listed, so longer bonds may be left out.", "The remaining notes are on the crystal's structure and ground state.", "The gap in r²SCAN is typically 20 to 30% too narrow, by our tests."], "caution": "Some of these results are doubtful; see the notes after them.", "structure": {"cell": {"a": 7.167, "b": 5.336, "c": 9.915}, "sites": [["Cs", "4c", 0.2205, 0.25, 0.071], ["N", "4c", 0.1426, 0.25, 0.376], ["N", "4c", 0.4945, 0.25, 0.7398], ["H", "4c", 0.1252, 0.25, 0.4784], ["H", "4c", 0.1362, 0.25, 0.756], ["H", "4c", 0.2849, 0.25, 0.3667], ["H", "8d", 0.0488, 0.5933, 0.2928]], "relaxed_in": "r²SCAN", "starting_structure": "a calculated one from the Materials Project"}, "values": {"host_band_gap_eV": 3.93, "stable_charges": [1, 0], "further_charges_may_be_stable": true, "transition_levels": [{"charges": "+1/0", "above_valence_band_eV": 3.81, "below_conduction_band_eV": 0.12, "kind": "shallow donor"}]}, "ground_state": {"method": "r²SCAN", "program": "our DFT code", "energy_above_hull_meV_per_atom": 0, "magnetic_order": "none"}, "notes_on_the_results": {"notes": ["VASP then ran HSE06 on two of the defect's structures and on the perfect cell, with the atoms held. Those are the states that were stable in r²SCAN or might become so, and the hybrid hasn't tested any other charge. The valence-band top is the perfect cell's highest level, moved by r²SCAN's step from its k-point to the true top, and the gap of 3.9 eV is HSE06's by our DFT code.", "As the Fermi level rises through the gap, the defect's charge goes from +1 to 0. (+1/0) is shallow: no deeper state of its electron was found, and a hydrogen-like model with a calculated band mass of 0.42 free-electron masses binds it by roughly 0.12 eV. No negative state was found to be stable in the gap.", "Counting from the valence-band top, the study from r²SCAN's energies, in the same gap, has (+1/0) shallow, about 0.12 eV from the conduction-band bottom by a hydrogen-like model.", "At a charge of +1, it has 5 N at 2.70 to 3.13 Å and 14 H at 2.87 to 3.59 Å, where Cs had 16 H at 2.94 to 3.40 Å and 7 N at 3.07 to 3.51 Å (of which 2 N are now 3.76 to 3.81 Å away and 2 H are now 3.44 to 3.61 Å away), and lies 0.4 Å off the site.", "In HSE06 some of the charge is in a band at a charge of 0, so that state is left out.", "At a charge of −1 the extra electrons spread widely from each of the search's usual starting structures that settled in PBEsol, whose conduction band lies too low. So four distorted starting structures were relaxed again at a k-point where that band lies 0.71 eV higher. The lowest structure that kept those electrons localised gave no such state back at the usual k-point, with its atoms held. A DX centre isn't ruled out.", "These further numbers aren't settled. A state at a charge of 0 isn't counted, since some of the charge is in a band. If it is counted, then by HSE06's own states, at +1 and 0, (+1/0) lies 0.03 eV inside the conduction band. The energy of so spread an electron depends on the cell. At its one k-point, the perfect crystal's lowest empty level lies 0.41 eV above the conduction-band bottom, and the electron gains up to 0.09 eV by exchange with itself.", "A shallow level's depth isn't the hybrid's own, since the model takes its mass and permittivity from the study in r²SCAN. HSE06 often makes so wide a gap too narrow, by a few tenths of an eV or, in the widest, by over 2 eV, so levels may lie further from one edge or both than is given, and one just inside the true gap may be missed.", "The remaining notes are on the crystal's structure and ground state.", "Learned potentials relaxed some other structures of this formula and put them higher, and DFT didn't calculate them, so one may still be lower."], "on_the_method": {"known_error": "Twenty donors' levels were 0.13 eV from measured ones on average, but the eight deeper than 0.1 eV were 0.3 off and the worst 1.2."}}, "run_times": {"this_property": ["Our DFT code, r²SCAN single point (32 atoms, 36 k-points): 10 s on 4 vCPUs (Intel Xeon).", "Our DFT code, HSE06 single point with band energies (32 atoms, 18 k-points, bands at 2 k-points): 38 s on 16 vCPUs (AMD EPYC).", "Our DFT code, r²SCAN single point with band energies (32 atoms, 64 k-points, bands at 4 k-points): 4 s on 16 vCPUs (AMD EPYC).", "Our DFT code, r²SCAN DFPT Γ-point phonons, permittivity and Born charges with their ground state (32 atoms, 36 k-points, further k-points of its own for the field's response): 45 s on 16 vCPUs (AMD EPYC).", "pydefect, finite-size charge corrections, 11 runs: 2 to 3 s each on 4 vCPUs, summing to 26 s.", "Its runs, timed or not, include those on the perfect crystal, and the semilocal search for the defect's structures."]}}